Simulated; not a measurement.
{"series": "Atoms on a site of B, beside C on a site of N, in monolayer h-BN", "what_changes": "what is put in", "about": "These values are gathered from the members' own records, and the series may have further members that aren't given here. A pair of members is compared in the methods that have both. The methods disagree on it if two put it in opposite orders, each by more than any stated margin, and it's otherwise too close to tell if one is within that margin. Signs are counted likewise. A percentage is null where the mean size is within the margin. Agreement between methods doesn't show that they're right.", "quantities": [{"quantity": "the neutral defect's formation energy, with every element from its own phase, in eV", "methods_and_checks": ["Plane-wave DFT, of single defects or pairs in free-standing monolayers, in cells of 72 to 252 sites at Γ, with no spin–orbit coupling. Each charge's lowest shape and spin was searched for, and charged cells are corrected to a lone defect. HSE06, r²SCAN+rVV10 and rev-vdW-DF2 are relaxed on their own lattices. The screened hybrid, whose exact exchange follows the sheet's screening, is a single point on HSE06's structure. X_Y is X on a site of Y, v a vacancy, ad an adatom and i an interstitial. The levels missed their lab check, by about 15% of the gap against 12 that were measured on substrates, and ordered those no better than chance. HSE06's type of doping was right in 24 of 26 cases. No formation energy was checked against a measurement."], "members": [{"member": "C_B–C_N", "HSE06": 4.77, "r²SCAN+rVV10": 4.95, "rev-vdW-DF2": 4.68}, {"member": "O_B–C_N", "note": "At the charge 0, r²SCAN+rVV10 has another shape or spin than HSE06, and rev-vdW-DF2 starts from that. At the charge 0 the same atoms were 5.0 eV lower as another defect, in HSE06, which isn't counted. The defect bends or strains the whole cell, so its energies depend on the cell's size, and a substrate would change them. In HSE06 at the charges -1 and -2 the O is bonded only to the C, so the pair's name fits poorly there.", "HSE06": 9.27, "r²SCAN+rVV10": 9.1, "rev-vdW-DF2": 8.82}, {"member": "Sn_B–C_N", "note": "The defect bends or strains the whole cell, so its energies depend on the cell's size, and a substrate would change them.", "HSE06": 9.58, "r²SCAN+rVV10": 9.39, "rev-vdW-DF2": 9.2}], "agreement": {"margin": 0.1, "all methods": {"on_each_member's_sign": {"agree": 3, "disagree": 0}, "on_each_pair's_order": {"agree": 3, "disagree": 0}}, "r²SCAN+rVV10 against HSE06": {"on_each_member's_sign": {"agree": 3, "disagree": 0}, "on_each_pair's_order": {"agree": 3, "disagree": 0}, "mean_difference": -0.06, "mean_absolute_difference_as_percent_of_the_mean_size": 2.3, "mean_absolute_difference_in_changes_between_members_as_percent_of_their_mean_size": 7.7}, "rev-vdW-DF2 against HSE06": {"on_each_member's_sign": {"agree": 3, "disagree": 0}, "on_each_pair's_order": {"agree": 3, "disagree": 0}, "mean_difference": -0.307, "mean_absolute_difference_as_percent_of_the_mean_size": 3.9, "mean_absolute_difference_in_changes_between_members_as_percent_of_their_mean_size": 7.5}}}, {"quantity": "the (+1/0) level, in eV above the middle of each method's own gap", "methods_and_checks": ["Plane-wave DFT, of single defects or pairs in free-standing monolayers, in cells of 72 to 252 sites at Γ, with no spin–orbit coupling. Each charge's lowest shape and spin was searched for, and charged cells are corrected to a lone defect. HSE06, r²SCAN+rVV10 and rev-vdW-DF2 are relaxed on their own lattices. The screened hybrid, whose exact exchange follows the sheet's screening, is a single point on HSE06's structure. X_Y is X on a site of Y, v a vacancy, ad an adatom and i an interstitial. The levels missed their lab check, by about 15% of the gap against 12 that were measured on substrates, and ordered those no better than chance. HSE06's type of doping was right in 24 of 26 cases. No formation energy was checked against a measurement."], "members": [{"member": "C_B–C_N", "note": "HSE06's gap is 5.67 eV.", "HSE06": -2.86, "screened hybrid": -2.7, "r²SCAN+rVV10": -2.95, "rev-vdW-DF2": -2.61}, {"member": "O_B–C_N", "note": "HSE06's gap is 5.67 eV. At the charge +1, r²SCAN+rVV10 has another shape or spin than HSE06, and rev-vdW-DF2 starts from that. At the charge 0, r²SCAN+rVV10 has another shape or spin than HSE06, and rev-vdW-DF2 starts from that. At the charge 0 the same atoms were 5.0 eV lower as another defect, in HSE06, which isn't counted. In HSE06 at the charges -1 and -2 the O is bonded only to the C, so the pair's name fits poorly there."}, {"member": "Sn_B–C_N", "note": "HSE06's gap is 5.67 eV.", "HSE06": -2.98, "screened hybrid": -2.96, "r²SCAN+rVV10": -3.12, "rev-vdW-DF2": -2.6}]}, {"quantity": "the (0/-1) level, in eV above the middle of each method's own gap", "methods_and_checks": ["Plane-wave DFT, of single defects or pairs in free-standing monolayers, in cells of 72 to 252 sites at Γ, with no spin–orbit coupling. Each charge's lowest shape and spin was searched for, and charged cells are corrected to a lone defect. HSE06, r²SCAN+rVV10 and rev-vdW-DF2 are relaxed on their own lattices. The screened hybrid, whose exact exchange follows the sheet's screening, is a single point on HSE06's structure. X_Y is X on a site of Y, v a vacancy, ad an adatom and i an interstitial. The levels missed their lab check, by about 15% of the gap against 12 that were measured on substrates, and ordered those no better than chance. HSE06's type of doping was right in 24 of 26 cases. No formation energy was checked against a measurement."], "members": [{"member": "C_B–C_N", "note": "HSE06's gap is 5.67 eV. In HSE06, r²SCAN+rVV10 and r²SCAN+rVV10 with spin–orbit coupling electrons reach far into the cell's vacuum, so that state may not be bound.", "HSE06": 3.17, "screened hybrid": 3.41, "r²SCAN+rVV10": 2.77}, {"member": "O_B–C_N", "note": "HSE06's gap is 5.67 eV. At the charge 0, r²SCAN+rVV10 has another shape or spin than HSE06, and rev-vdW-DF2 starts from that. At the charge 0 the same atoms were 5.0 eV lower as another defect, in HSE06, which isn't counted. In HSE06 at the charges -1 and -2 the O is bonded only to the C, so the pair's name fits poorly there.", "HSE06": 0.3, "screened hybrid": 0.61, "r²SCAN+rVV10": -0.08, "rev-vdW-DF2": -0.12}, {"member": "Sn_B–C_N", "note": "HSE06's gap is 5.67 eV.", "HSE06": 0.05, "screened hybrid": 0.27, "r²SCAN+rVV10": -0.24, "rev-vdW-DF2": -0.12}], "agreement": {"margin": 0.1, "all methods": {"on_each_member's_sign": {"agree": 1, "disagree": 2}, "on_each_pair's_order": {"agree": 2, "disagree": 0, "too_close_to_tell": 1}}, "screened hybrid against HSE06": {"on_each_member's_sign": {"agree": 2, "disagree": 0, "too_close_to_tell": 1}, "on_each_pair's_order": {"agree": 3, "disagree": 0}, "mean_difference": 0.257, "mean_absolute_difference_as_percent_of_the_mean_size": 21.9, "mean_absolute_difference_in_changes_between_members_as_percent_of_their_mean_size": 2.9}, "r²SCAN+rVV10 against HSE06": {"on_each_member's_sign": {"agree": 1, "disagree": 0, "too_close_to_tell": 2}, "on_each_pair's_order": {"agree": 3, "disagree": 0}, "mean_difference": -0.357, "mean_absolute_difference_as_percent_of_the_mean_size": 30.4, "mean_absolute_difference_in_changes_between_members_as_percent_of_their_mean_size": 3.5}, "rev-vdW-DF2 against HSE06": {"on_each_member's_sign": {"agree": 0, "disagree": 1, "too_close_to_tell": 1}, "on_each_pair's_order": {"agree": 0, "disagree": 0, "too_close_to_tell": 1}, "mean_difference": -0.295, "mean_absolute_difference_as_percent_of_the_mean_size": 168.6, "mean_absolute_difference_in_changes_between_members_as_percent_of_their_mean_size": 100.0}}}]}